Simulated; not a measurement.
{"formula": "Fe3Zn", "space_group": "P2/m", "property": "magnetic ground state among collinear orders", "method": {"name": "r²SCAN", "program": "dft", "known_error": "On metals of V to Ni other than oxides and halides in our tests, it told rightly whether a magnet has a net moment or is an antiferromagnet in 82 of 96, made strong magnets' net moments 14% too large on average, and gave moments to 13 of 22 that have no magnetic order. Its competing phases and elements may have used any of our builds. Put on one zero, their energies agreed within 0.13 meV per atom in nine of ten, but about one magnetic run in fifty ended in another state."}, "notes": ["The moments are spins alone, and a site's is that within a sphere whose radius is about 0.4 of its atom's shortest bond.", "A label such as Fe1 counts that element's sites, in the structure's order.", "Moments that are too large can reverse the polarisation's sign, as they do in iron.", "r²SCAN puts the magnetic metals Cr, Fe and Co too low in energy beside many of their compounds, so one that has been made can seem unstable, most of all where that element is among its competing phases.", "In our tests r²SCAN made most magnetic metals' net moments too large, a few by over half. A weak moment can be several times too large, and even a large one may not be real."], "caution": "Some of these results are doubtful; see the notes after them.", "values": {"magnetic_order": "ferromagnetic", "kind_of_order_is_decided_in_this_method": true, "net_moment_μB_per_formula_unit": 7.7, "magnetisation_T": 1.85, "site_moments_μB": {"Fe1": 2.65, "Fe2": 2.77, "Zn": -0.08}, "spin_polarisation_at_fermi_level_percent": -38, "list_of_orders": [{"order": "parallel spins", "energy_meV_per_magnetic_atom": 0}, {"order": "spins opposed in none of the Fe1–Fe2 pairs at 2.48 Å, none of the Fe2–Fe2 pairs at 2.48 Å and all at 2.58 Å", "energy_meV_per_magnetic_atom": 63}, {"order": "spins opposed in half of the Fe1–Fe2 pairs at 2.48 Å, none of the Fe2–Fe2 pairs at 2.48 Å and none at 2.58 Å", "energy_meV_per_magnetic_atom": 132}, {"order": "spins opposed in all of the Fe1–Fe2 pairs at 2.48 Å, none of the Fe2–Fe2 pairs at 2.48 Å and none at 2.58 Å", "energy_meV_per_magnetic_atom": 307}]}, "structure": {"cell": {"a": 2.481, "b": 4.104, "c": 4.817, "beta": 99.2}, "sites": [["Fe", "1a", 0, 0, 0], ["Fe", "2n", 0.2374, 0.5, 0.7585], ["Zn", "1g", 0.5, 0, 0.5]], "relaxed_in": "r²SCAN", "starting_structure": "a calculated one from the Alexandria database"}, "ground_state": {"method": "r²SCAN", "program": "dft", "energy_above_hull_meV_per_atom": 22}, "notes_on_the_results": {"notes": ["By their coarse meshes of k-points, the list's energies can be several meV off.", "The polarisation is averaged over about 0.1 eV, and is negative since it favours the minority spin.", "Another structure of this formula, one from the Materials Project in space group Cmmm, lies 12 meV per atom below the crystal.", "This is the lowest state found from 18 collinear starts. The list's distances and energies, per Fe, are from rougher runs with fewer k-points, on the structure relaxed from parallel spins. With the two compared states relaxed and with the full k-points, the best other state lies 58 meV per Fe higher. The list leaves out further states, from +185 up."]}}